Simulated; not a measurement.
{"fragment": "NH3", "formula": "H3N", "covered_by": "NH*, 10 in the cell, or 9.4 a nm²", "face": "Rh(211)", "about": "Part of a network of reactions for the thermal atomic layer deposition of Rh on itself. The slab was cut from the crystal at rev-vdW-DF2's lattice (a = 3.811 Å), and is 8.4 Å thick, with its lowest 50% of atoms held. It has (111) terraces three atoms wide, between (100) steps. In rev-vdW-DF2's tests of this slab with Cl, CO and an adatom, a finer k-mesh than the energies' moved an energy of adsorption by up to 0.02 eV (1.3%), a wider cell (where the site was the same) by 0.006 eV (0.4%), and more held layers by 0.03 eV (1.7%), where the percentages are of those energies' mean size. The clean slab has no moment in rev-vdW-DF2, but r²SCAN+rVV10 has a magnetic state that is 2 meV an atom lower, which isn't used.", "method": "Plane-wave PAW DFT in our DFT code. rev-vdW-DF2 made the structures and vibrations, from starts that learned potentials proposed, and r²SCAN+rVV10, optB88-vdW and RPBE are single points on those structures. optB88-vdW is close kin to rev-vdW-DF2, so their agreement shows little. RPBE has no dispersion, so it binds large fragments too weakly, to the slab and to each other. A star marks what is adsorbed. Energies are electronic, with no zero-point energy unless they say so. PET-MAD ran with D3 dispersion. The slab is Rh72, with its lowest 36 atoms held, in a cell of 1.07 nm² by 25 Å, with a dipole correction. Its k-mesh is 2×2 shifted for structures and 3×3 for energies, which are extrapolated from a Gaussian smearing of 0.2 eV. Each energy had a search for lower electronic states. rev-vdW-DF2's also tested for a magnet, and the other methods have spin only where it found one. In a bond or a structure the slab's atoms are marked (s) and the layer's (l), and z is from the slab's highest atom under the layer alone. Atoms count as bonded within 1.22 times the sum of their covalent radii plus 0.1 Å, and hollows of different stacking aren't told apart. Wavenumbers are with the slab held still, so by the reduced mass the stretch of a bond to one of its atoms is too low, by up to about half where that atom is much the lighter. The layer is held still too, so the stretch of a heavy atom's bond to one of its light atoms can be several times too low. The layer's copies are spectators, and whatever the equation names is added to them. Every structure has that same count, which stay whole on the slab but are arranged anew, and its energy is taken against the layer alone, as its own search arranged it, which needn't be the lowest way. What is added can squeeze the spectators into the rest of a small cell, which can cost more than on a wide face at this coverage. Only a metal atom that is added, bare or in a complex, may bond to spectators, and not if one of its ligands is their like. Any other bond to one counts as another species, and so as another step. Whether such a layer would form, or last at a process's temperature, isn't tested here.", "the_layer_alone_in_rev-vdW-DF2": {"copies_by_their_bonds": {"N to 3 Rh": 6, "N to 4 Rh": 2, "N to 2 Rh": 2}}, "known_errors": ["Against 9 binding energies of H, O and small molecules on Ru, Rh and Ir, derived from measurements, the mean absolute error was 0.33 eV (29% of the mean size) in rev-vdW-DF2, 0.49 (43%) in r²SCAN+rVV10, 0.33 (29%) in optB88-vdW and 0.29 (25%) in RPBE. In rev-vdW-DF2, all of them were too strong. RPBE's error is mostly that of NH₃ and two alkanes, which it binds too weakly or not at all. In rev-vdW-DF2, 7 differences between them of over 0.2 eV (0.61 on average) were 25% off, and 100% had the right sign. So rev-vdW-DF2 missed our pass mark (0.2 eV and 25%, with differences under 50% off and 85% right in sign). Trends between faces are barely tested. No measured case had a halogen, a precursor or a large ligand, or was on Mo or a compound.", "That check is of clean faces. Among spectators only two values were checked, water's binding among O on Ru and CO's barrier to burning among O on Rh (with 0.44 of a layer, against the measured 0.5), and the mean absolute error was 0.18 eV (20% of the mean size) in rev-vdW-DF2, 0.33 (37%) in r²SCAN+rVV10, 0.18 (21%) in optB88-vdW and 0.27 (30%) in RPBE. These are too few for a pass.", "A lower arrangement may exist. A fragment that is no step's reactant has seldom had such a start.", "Of 161 random states and tops on covered faces, a search twice as long from another seed found one lower by over 0.1 eV for 29 (18%), by 1.12 eV at most, and only a higher one for 25. It found one for 1 of the 2 that had none.", "In 14 random cases with no spin in the narrower cells, VASP's r²SCAN+rVV10 gave the saddles' heights over their two ends within 0.008 eV of this program's on average (1.0% of their mean size), and 0.04 eV at worst."], "search": "The learned potential PET-MAD relaxed 68 starts, and then 32 changes to the lowest. Some were set aside, as two spectators came within bonding distance (6 starts). Another learned potential relaxed the lowest again. DFT relaxed 5 of the proposed structures.", "reaction": "NH3(g) → NH3*", "its_energy_eV": {"covered": {"rev-vdW-DF2": -0.53, "r²SCAN+rVV10": -0.56, "optB88-vdW": -0.56, "RPBE": -0.2, "range": "0.36 eV, 78% of their mean size (0.03 eV without RPBE)", "signs": "agree"}, "clean": {"rev-vdW-DF2": -1.21, "r²SCAN+rVV10": -1.32, "optB88-vdW": -1.2, "RPBE": -0.71}}, "rise_from_the_clean_face_eV": {"rev-vdW-DF2": 0.68, "r²SCAN+rVV10": 0.77, "optB88-vdW": 0.64, "RPBE": 0.51, "range": "0.26 eV, 40% of their mean size (0.13 eV without RPBE)", "signs": "agree"}, "in_rev-vdW-DF2": {"bonded": "it lies clear of the slab", "bonded_on_the_clean_face": "N to 1 Rh", "bonds_to_the_slab_Å": "none, and the nearest contact is 3.18 Å", "own_bonds_Å": {"N1–H2": 1.02, "N1–H3": 1.02, "N1–H4": 1.04}, "bader_charge_e": 0.02, "bader_charges_e": {"N1": -1.05, "H2": 0.34, "H3": 0.34, "H4": 0.41}, "work_function_eV": {"the_layer_alone": 3.76, "with_it": 3.49}, "wavenumbers_cm-1": "57 133 160 235 318 499 1114 1604 1630 3106 3403 3470", "to_the_nearest_spectators_Å": ["N1–H(l) 1.92", "H4–N(l) 2.02", "N1–H(l) 2.58"], "structure_Å": "N1 0.00 0.00 2.78; H2 0.35 -0.84 3.25; H3 -0.23 0.68 3.51; H4 -0.89 -0.26 2.30; H(l) 0.98 0.96 1.43; N(l) -2.51 -0.95 1.32; H(l) 0.69 -1.33 0.67"}, "notes": ["NH3* is bound differently on the clean face (N to 1 Rh), so the two faces' values are of unlike states."], "run_times": ["a search for a fragment's layers with the learned potential PET-MAD (120 atoms): 2,578 s on 16 vCPUs (AMD EPYC).", "anneals by molecular dynamics, and relaxations with a learned potential, and not DFT (92 atoms): 80 s on one shared H100.", "relaxations with a learned potential, and not DFT, 2 runs (92 to 96 atoms): 1 to 2 s each on one shared H100.", "rev-vdW-DF2 relaxation of a slab in our DFT code, 9 runs (92 to 96 atoms): 108 to 385 s each on 16 vCPUs (AMD EPYC, Intel Xeon).", "rev-vdW-DF2 single point on a slab in our DFT code, with a search for lower electronic states, 4 runs (92 to 96 atoms): 44 to 465 s each on 16 vCPUs (AMD EPYC).", "a search for a fragment's poses with the learned potential PET-MAD (76 atoms): 84 s on 16 vCPUs (Intel Xeon).", "a search for a fragment's poses among spectators with the learned potential PET-MAD (96 atoms): 242 s on 16 vCPUs (AMD EPYC).", "r²SCAN+rVV10 single point on a slab in our DFT code, with a search for lower electronic states, 2 runs (92 to 96 atoms): 275 to 375 s each on 16 vCPUs (AMD EPYC, Intel Xeon).", "optB88-vdW single point on a slab in our DFT code, with a search for lower electronic states, 2 runs (92 to 96 atoms): 92 to 213 s each on 16 vCPUs (AMD EPYC, Intel Xeon).", "RPBE single point on a slab in our DFT code, with a search for lower electronic states, 2 runs (92 to 96 atoms): 58 to 82 s each on 16 vCPUs (AMD EPYC).", "rev-vdW-DF2 force constants of an adsorbate by finite differences in our DFT code (96 atoms): 416 s on 16 vCPUs (AMD EPYC)."]}